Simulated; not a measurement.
{"formula": "Sr2ZnMoO6", "space_group": "I4/m", "property": "point defect", "of": {"defect": "F on O's site", "site": ["O", "8h", 0.2189, 0.302, 0]}, "method": {"name": "r²SCAN supercell at one k-point, searched from several starting structures in PBEsol, corrected for its size, and set against HSE06's band edges", "program": "VASP 6.6.1, with our DFT code for the band edges and the permittivity, and pydefect 0.10.1 for the correction"}, "notes": ["Charges from +1 to −1 were calculated, in a supercell of 60 atoms whose images lie 9.7 Å apart. There, at one mean-value k-point, away from Γ, VASP relaxed eleven defect structures with PBEsol, and then, with r²SCAN, the best at each charge that the defect held. A relaxation stops, often at its first step in the second functional, once it is predicted to gain under 4 meV more in the first or 8 meV in the second, and that gain is counted. One that runs out of steps may have up to 50 meV left. The size correction (after Kumagai and Oba) uses a static permittivity of 30 to 37 by axis. Of two sites it is on the one that is lowest at a charge of +1, by 0.04 eV in PBEsol. Its other charges were started only there, and on another site its levels may differ.", "Only the nearest neighbours are listed, so longer bonds may be left out. In such a compound of Mo, HSE06's gap may be too wide as well as too narrow, and the levels' depths err with it. The edges' error also passes into the formation energies of charged states, and of those with a shallow or localised carrier.", "The remaining notes are on the crystal's structure and ground state.", "The gap in r²SCAN is typically 20 to 30% too narrow, by our tests."], "caution": "Some of these results are doubtful; see the notes after them.", "structure": {"cell": {"a": 5.562, "c": 8.019}, "sites": [["Sr", "4d", 0, 0.5, 0.25], ["Zn", "2a", 0, 0, 0], ["Mo", "2b", 0, 0, 0.5], ["O", "4e", 0, 0, 0.2607], ["O", "8h", 0.2189, 0.302, 0]], "relaxed_in": "r²SCAN", "starting_structure": "a measured one from the Crystallography Open Database"}, "values": {"host_band_gap_eV": 3.64, "stable_charges": [1, 0], "further_charges_may_be_stable": true, "transition_levels": [{"charges": "+1/0", "above_valence_band_eV": 3.04, "below_conduction_band_eV": 0.6, "kind": "electron localised at the defect"}], "formation_energy_with_fermi_level_at_valence_band_top_eV": {"+1": -2.47, "0": 0.57}, "formation_energy_with_fermi_level_in_mid_gap_eV": -0.65, "growth_for_these_energies": {"favours_the_defect": "most", "chemical_potentials_from_elements_at_0_K_eV": {"F": -4.96, "O": -3.26}, "in_equilibrium_with": ["solid ZnO from the Materials Project", "solid Sr₃MoO₆ (structure by analogy)", "solid SrMoO₄ from the Materials Project", "solid SrF₂ from the Materials Project", "solid Sr₄Zn₅₁ from the Materials Project"]}, "unpaired_electrons": {"+1": 0, "0": 1}, "capture_of_a_carrier": {"charge_before": 0, "captures": "hole", "zero_phonon_line_eV": 3.04, "relaxation_energy_eV": 0.8, "mean_phonon_energy_meV": 76, "huang_rhys_factor": 10.6, "classical_barrier_to_nonradiative_capture_eV": 1.56, "emission_peak_if_radiative_eV": 2.23, "emission_width_at_300_K_eV": 0.61}}, "ground_state": {"method": "r²SCAN", "program": "our DFT code", "energy_above_hull_meV_per_atom": 3, "magnetic_order": "none"}, "notes_on_the_results": {"notes": ["Aligned by the mean electrostatic potential, HSE06's valence-band top lies 0.89 eV below r²SCAN's, and its conduction-band bottom 0.24 eV above r²SCAN's, whose gap is 2.52 eV with the supercell's settings. Unless it is said below, a deep level stays put while those edges move, so its depth changes by that edge's shift.", "At the level (+1/0) the electron is localised on a single Mo (one with 1 F and 5 O neighbours). Its energy is taken from the orbital that it fills, in the distorted cell with that orbital empty, since r²SCAN would spread it out, and moves with the conduction-band bottom from r²SCAN to HSE06. It isn't known whether the defect can turn negative, since no starting structure put a second electron into the first one's distortion.", "At a charge of +1, it has 1 Zn at 2.13 Å, 1 Mo at 2.21 Å and 2 Sr at 2.57 Å, where O had 1 Mo at 1.91 Å, 1 Zn at 2.07 Å and 2 Sr at 2.59 Å. At a charge of 0 the defect has the localised electron. 70% of its orbital is on one Mo, with 6% on one O nearby. The Mo's 5 bonds to O, of 1.79 to 1.89 Å, change by between −0.01 and +0.07 Å, and its bond to F, of 2.21 Å, lengthens by 0.02 Å.", "These energies put the crystal 3 meV per atom above its competing phases of other formulas, which is within the functional's error, so it is taken as level with them, which narrows the chemical potentials' range or fixes them.", "At a charge of 0 the defect can capture a hole from the valence-band top, which frees 3.04 eV. The atoms then move, by 1.7 amu^½ Å in mass-weighted distance, and give 0.80 eV to phonons, so the emission peaks at 2.23 eV. Of that relaxation, 0.34 eV is the correction for the cell's size, mostly for the ions' polarisation beyond it. The motion and its forces are only those within the cell. By the forces that set off that motion, the phonons' mean energy is 76 meV, and so the Huang–Rhys factor is 11. That makes the band 0.58 eV wide at half its height in the cold, and 0.61 eV at 300 K. The two states' parabolas cross 1.6 eV up, which is the classical barrier to capture without light. Any error in HSE06's gap passes into these energies. Stiff modes rule the phonons' mean energy, so the Huang–Rhys factor is a lower bound. The hole is taken from its band's edge, though by this method it first traps itself in this crystal, by 0.40 eV, which would lower the zero-phonon line by as much. In our tests in GaN, this method's emission peaks were 0.15 to 0.9 eV too low.", "At a charge of −1 the extra electrons spread widely from each of the search's usual starting structures that settled in PBEsol, whose conduction band lies too low. So four distorted starting structures were relaxed again at a k-point where that band lies 0.05 eV higher. None gave a settled structure with those electrons localised in the gap. A DX centre isn't ruled out.", "By this method an electron also traps itself in the perfect crystal, by 0.37 eV, so no more than the rest of its depth binds it to the defect.", "F₂ and O₂ are taken as no richer than at 1000 K and 1 bar, and all else is at 0 K. With the Fermi level less than 2.47 eV above the valence-band top its energy is below zero, so it would form until it had pushed the Fermi level back."], "on_the_method": {"known_error": "Twenty donors' levels were 0.15 eV from measured ones on average, but the seven deeper than 0.1 eV were 0.4 off and the worst 1.4; formation energies were 0.5 eV off for Schottky and Frenkel pairs, nearly all in halides, and a like calculation of neutral oxygen vacancies was 0.8 eV off."}}, "run_times": {"this_property": ["Our DFT code, r²SCAN single point (10 atoms, 4×4×4 k-mesh): 12 s on 4 vCPUs (AMD EPYC 7R43).", "Our DFT code, HSE06 single point with band energies (10 atoms, 4×4×4 k-mesh, bands at 4 k-points): 35 s on 16 vCPUs (AMD EPYC).", "Our DFT code, r²SCAN single point with band energies (10 atoms, 6×6×6 k-mesh, bands at 4 k-points): 8 s on 4 vCPUs (AMD EPYC).", "Our DFT code, r²SCAN DFPT Γ-point phonons, permittivity and Born charges with their ground state (10 atoms, 5×5×5 k-mesh, further k-points of its own for the field's response): 21 s on 16 vCPUs (AMD EPYC).", "pydefect, finite-size charge corrections, 13 runs: 2 to 4 s each on 4 vCPUs (AMD EPYC), summing to 37 s.", "Its runs, timed or not, include those on the perfect crystal, and any on an element, but not those behind its hull of competing phases."]}}